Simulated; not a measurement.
{"material": "amorphous Hf₂Y₂O₇ on InGaAs₂", "family": "amorphous insulators on silicon, germanium and other cubic channels", "design": {"channel": "InGaAs2", "host": "Hf", "guest": "Y", "share": 0.5, "nitrogen": 0}, "what": "one cell of amorphous Hf₂Y₂O₇", "formula": "Hf18Y18O63", "method": "Quenched from the melt with the learned potential PET-MAD, which also gave the vibrations, and relaxed with its cell in r²SCAN (our DFT code). The gap with vibrations is from one snapshot, so its difference from the gap at rest is noisy. A gap is at Γ. It passes over one filled level for every 20 anions, and up to as many empty ones that are spread over fewer than ten atoms. The optical permittivity is from r²SCAN in VASP.", "check_against_measurements": {"summary": "This method failed its check, against internal photoemission from one group on 12 channels and photoemission from seven groups on silicon. Between channels, a change in the insulator's conduction edge over the channel's valence edge was 0.68 eV off (root mean square), where 0.5 was allowed and predicting no change gives 0.70. A change of insulator was 0.69 eV off for electrons, against 0.64, and 0.87 for holes, against 0.92. Without silica, both were about twice as far off as predicting no change. Against internal photoemission, the conduction edges of insulators other than silica lay 0.5 eV too low on silicon, on average, and 0.5 eV too high on germanium. Barriers for holes were 0.7 eV too high on average, and Al₂O₃'s and HfO₂'s on silicon 0.9 to 2.3 eV too high. Nine of the alloy channels weren't compared, SiGe among them. The channel's gap, which the barrier for electrons subtracts, is unchecked, as are the density, the permittivity and the bonds.", "properties": {}}, "caveats": ["By our own rule, a cell is partly crystallised if its cations' strongest Bragg peak is over half a perfect crystal's. Glassy ones have 0.15 to 0.4 of it, and some lie between.", "The hybrid's gaps of these glasses can miss those of real films by about 2 eV either way. Silica's is 9.9 eV against a measured 8.9 (Afanas'ev and Stesmans, 2000)."], "quench_ps": 14.1, "partly_crystallised": false, "density_g_cm3": 7.103, "optical_permittivity_zz": 3.992, "gap_ev": {"r2scan": 4.504, "hse06": 5.541, "dielectric_dependent_pbe0": 6.298, "dielectric_dependent_pbe0_with_vibrations": 6.254}, "cations": {"Hf": {"anions_around": 6.222, "median_bond_angstrom": 2.11}, "Y": {"anions_around": 6.833, "median_bond_angstrom": 2.317}}, "largest_force_left_ev_angstrom": 0.023, "structure_from_learned_potential": {"lattice_angstrom": [[11.108, 0.0, 0.0], [0.0, 11.108, 0.0], [0.0, 0.0, 11.108]], "sites_fractional": [["Hf", 0.2697, 0.5017, 0.2745], ["O", 0.8434, 0.54, 0.6213], ["O", 0.0125, 0.2133, 0.7897], ["Y", 0.2307, 0.2524, 0.0999], ["Hf", 0.2776, 0.8282, 0.6814], ["Y", 0.8211, 0.1332, 0.7037], ["Y", 0.51, 0.4766, 0.4829], ["Hf", 0.2199, 0.5584, 0.6061], ["O", 0.8228, 0.313, 0.5704], ["O", 0.1726, 0.0825, 0.0132], ["O", 0.5979, 0.8085, 0.6012], ["Y", 0.1113, 0.0761, 0.6718], ["O", 0.655, 0.5163, 0.8493], ["O", 0.246, 0.3364, 0.9084], ["O", 0.9709, 0.9514, 0.0647], ["Y", 0.8147, 0.0022, 0.1846], ["Y", 0.827, 0.8677, 0.8782], ["O", 0.375, 0.6507, 0.3297], ["Hf", 0.026, 0.6347, 0.074], ["Y", 0.6378, 0.1574, 0.9558], ["O", 0.6675, 0.0974, 0.5722], ["O", 0.0558, 0.153, 0.217], ["O", 0.4544, 0.8938, 0.0915], ["O", 0.399, 0.5175, 0.8095], ["Y", 0.239, 0.2934, 0.4792], ["Hf", 0.4807, 0.7656, 0.4573], ["O", 0.698, 0.0144, 0.8147], ["O", 0.6145, 0.6579, 0.4094], ["Y", 0.3355, 0.9799, 0.935], ["Hf", 0.7443, 0.6986, 0.5735], ["Hf", 0.3296, 0.7724, 0.1782], ["O", 0.1091, 0.5414, 0.9326], ["O", 0.2079, 0.6276, 0.1452], ["O", 0.2183, 0.8585, 0.0651], ["Hf", 0.9924, 0.1096, 0.9564], ["Hf", 0.6825, 0.2329, 0.453], ["O", 0.6359, 0.3878, 0.3603], ["Hf", 0.4799, 0.0444, 0.2114], ["O", 0.5829, 0.3324, 0.5979], ["O", 0.893, 0.4819, 0.3542], ["Hf", 0.9671, 0.4527, 0.5089], ["O", 0.1932, 0.8438, 0.3011], ["O", 0.6345, 0.0442, 0.1234], ["O", 0.6468, 0.7736, 0.9069], ["O", 0.3929, 0.9262, 0.5517], ["Y", 0.5475, 0.9915, 0.6904], ["Y", 0.3044, 0.5326, 0.9741], ["O", 0.0466, 0.6286, 0.5477], ["O", 0.7267, 0.8186, 0.1777], ["O", 0.3794, 0.374, 0.3545], ["O", 0.9823, 0.9571, 0.3152], ["O", 0.9019, 0.5042, 0.1044], ["Y", 0.525, 0.3326, 0.2056], ["O", 0.1826, 0.6865, 0.7359], ["O", 0.7191, 0.2745, 0.811], ["Y", 0.5272, 0.6594, 0.7797], ["Hf", 0.9873, 0.1205, 0.4023], ["O", 0.1764, 0.489, 0.437], ["O", 0.2122, 0.9564, 0.7844], ["O", 0.3428, 0.4239, 0.594], ["O", 0.1396, 0.3925, 0.2134], ["O", 0.4608, 0.1198, 0.8328], ["O", 0.3617, 0.4221, 0.1277], ["O", 0.9748, 0.7059, 0.2303], ["O", 0.4357, 0.8853, 0.3245], ["O", 0.3698, 0.6794, 0.5776], ["Y", 0.0268, 0.7778, 0.4105], ["O", 0.0362, 0.2959, 0.437], ["Hf", 0.0618, 0.3733, 0.8611], ["Hf", 0.2732, 0.9626, 0.4157], ["O", 0.0256, 0.288, 0.0183], ["Hf", 0.7538, 0.4693, 0.9884], ["O", 0.258, 0.2075, 0.6561], ["Hf", 0.1179, 0.9757, 0.1711], ["O", 0.6166, 0.5674, 0.6287], ["O", 0.8361, 0.7474, 0.4327], ["O", 0.4214, 0.8425, 0.7955], ["Y", 0.7881, 0.6371, 0.269], ["O", 0.4323, 0.1776, 0.0964], ["O", 0.8917, 0.4567, 0.8504], ["Y", 0.3833, 0.3085, 0.7589], ["O", 0.1716, 0.103, 0.4592], ["O", 0.4317, 0.6701, 0.0595], ["O", 0.9411, 0.7167, 0.942], ["O", 0.2868, 0.0553, 0.2481], ["O", 0.5486, 0.1603, 0.3343], ["O", 0.8405, 0.7662, 0.7102], ["O", 0.0932, 0.4456, 0.6842], ["Hf", 0.5959, 0.757, 0.0695], ["O", 0.9515, 0.0036, 0.8128], ["O", 0.6688, 0.3332, 0.064], ["Hf", 0.7183, 0.417, 0.6985], ["O", 0.9456, 0.0648, 0.5634], ["O", 0.6726, 0.5911, 0.1026], ["Y", 0.9566, 0.3377, 0.2157], ["O", 0.1612, 0.8792, 0.5415], ["O", 0.8286, 0.1267, 0.0215], ["Y", 0.9813, 0.6293, 0.7606], ["O", 0.8226, 0.1736, 0.3332]]}, "structure_after_r2scan": {"lattice_angstrom": [[10.986, -0.154, -0.044], [-0.154, 11.286, -0.094], [-0.044, -0.094, 10.979]], "sites_fractional": [["Hf", 0.2695, 0.5015, 0.276], ["O", 0.8473, 0.5409, 0.6174], ["O", 0.0105, 0.2136, 0.7887], ["Y", 0.2275, 0.2558, 0.0975], ["Hf", 0.2767, 0.8302, 0.6827], ["Y", 0.8217, 0.1353, 0.7045], ["Y", 0.5154, 0.4741, 0.4818], ["Hf", 0.2352, 0.5542, 0.6243], ["O", 0.8249, 0.3132, 0.5728], ["O", 0.172, 0.082, 0.0124], ["O", 0.601, 0.804, 0.6051], ["Y", 0.1109, 0.0729, 0.6728], ["O", 0.6328, 0.5046, 0.8508], ["O", 0.2463, 0.3404, 0.9039], ["O", 0.9631, 0.9532, 0.0591], ["Y", 0.8134, 0.0049, 0.1868], ["Y", 0.8342, 0.8666, 0.8802], ["O", 0.3749, 0.6551, 0.327], ["Hf", 0.0232, 0.6311, 0.0748], ["Y", 0.6399, 0.1571, 0.9569], ["O", 0.6657, 0.0976, 0.5724], ["O", 0.0536, 0.1512, 0.2125], ["O", 0.4547, 0.8916, 0.0898], ["O", 0.3671, 0.5394, 0.7889], ["Y", 0.2403, 0.2942, 0.4784], ["Hf", 0.4816, 0.7645, 0.4544], ["O", 0.7024, 0.014, 0.8202], ["O", 0.6142, 0.654, 0.4104], ["Y", 0.3377, 0.9836, 0.9376], ["Hf", 0.7469, 0.6961, 0.5747], ["Hf", 0.3274, 0.7735, 0.1761], ["O", 0.105, 0.5405, 0.9305], ["O", 0.2061, 0.6246, 0.1453], ["O", 0.2135, 0.8568, 0.0643], ["Hf", 0.992, 0.1134, 0.9591], ["Hf", 0.6829, 0.2332, 0.4559], ["O", 0.6404, 0.3849, 0.3591], ["Hf", 0.4783, 0.0437, 0.2121], ["O", 0.5849, 0.3312, 0.5966], ["O", 0.8975, 0.4823, 0.3513], ["Hf", 0.9759, 0.4564, 0.5065], ["O", 0.1931, 0.8436, 0.302], ["O", 0.6341, 0.0461, 0.1248], ["O", 0.6505, 0.7696, 0.9037], ["O", 0.3961, 0.9229, 0.5524], ["Y", 0.55, 0.9874, 0.6937], ["Y", 0.3013, 0.5332, 0.9727], ["O", 0.0561, 0.6293, 0.548], ["O", 0.7247, 0.8201, 0.18], ["O", 0.38, 0.3751, 0.3519], ["O", 0.9839, 0.9574, 0.3144], ["O", 0.897, 0.5011, 0.1032], ["Y", 0.5216, 0.328, 0.2063], ["O", 0.1823, 0.6916, 0.7413], ["O", 0.7179, 0.2741, 0.8117], ["Y", 0.5228, 0.6631, 0.774], ["Hf", 0.9896, 0.1219, 0.4006], ["O", 0.1857, 0.4877, 0.445], ["O", 0.2149, 0.9583, 0.7847], ["O", 0.3522, 0.4174, 0.5952], ["O", 0.1372, 0.3914, 0.2161], ["O", 0.4634, 0.1187, 0.8313], ["O", 0.3628, 0.4235, 0.1263], ["O", 0.9744, 0.7065, 0.2299], ["O", 0.4374, 0.8864, 0.3241], ["O", 0.3723, 0.6817, 0.5782], ["Y", 0.029, 0.7771, 0.4151], ["O", 0.0375, 0.2968, 0.4354], ["Hf", 0.0578, 0.374, 0.8581], ["Hf", 0.2746, 0.9638, 0.4173], ["O", 0.031, 0.2905, 0.0179], ["Hf", 0.7441, 0.4691, 0.987], ["O", 0.2601, 0.206, 0.6572], ["Hf", 0.1151, 0.9735, 0.1696], ["O", 0.6209, 0.5652, 0.6318], ["O", 0.8373, 0.7471, 0.433], ["O", 0.4231, 0.8458, 0.7975], ["Y", 0.7876, 0.6348, 0.269], ["O", 0.4294, 0.1724, 0.0947], ["O", 0.8822, 0.4559, 0.8448], ["Y", 0.389, 0.3032, 0.7579], ["O", 0.1736, 0.1035, 0.4575], ["O", 0.4283, 0.671, 0.0545], ["O", 0.9402, 0.7139, 0.9442], ["O", 0.2853, 0.0507, 0.2475], ["O", 0.5432, 0.1606, 0.3382], ["O", 0.8488, 0.7657, 0.7101], ["O", 0.093, 0.4453, 0.685], ["Hf", 0.5959, 0.7561, 0.0674], ["O", 0.9533, 0.0068, 0.8119], ["O", 0.6657, 0.3337, 0.066], ["Hf", 0.7231, 0.4171, 0.7007], ["O", 0.9439, 0.0676, 0.5616], ["O", 0.6693, 0.5931, 0.1001], ["Y", 0.9491, 0.3331, 0.2129], ["O", 0.1595, 0.8859, 0.5443], ["O", 0.8322, 0.1389, 0.0322], ["Y", 0.9848, 0.6295, 0.7602], ["O", 0.8221, 0.1727, 0.3333]]}, "run_times": ["r²SCAN and HSE06 on the channel's crystal in our DFT code (8 atoms): 279 s on 16 vCPUs (AMD EPYC).", "melt, quench and vibrations of the glass with PET-MAD, 6 runs (99 atoms): 831 to 927 s each on 4 vCPUs (Intel Xeon).", "r²SCAN relaxation of the glass in our DFT code, 6 runs (99 atoms): 112 to 301 s each on 16 vCPUs (AMD EPYC, Intel Xeon).", "levels of the glass in our DFT code, once with HSE06 and twice with dielectric-dependent PBE0, 6 runs (99 atoms): 342 to 863 s each on 16 vCPUs (AMD EPYC, Intel Xeon).", "melt and quench of the insulator on the channel with PET-MAD, 10 runs (232 atoms): 540 to 1,072 s each on 16 vCPUs (AMD EPYC, Intel Xeon).", "r²SCAN relaxation of the stack in our DFT code, 10 runs (232 atoms): 358 to 1,232 s each on 16 vCPUs (AMD EPYC, Intel Xeon)."]}